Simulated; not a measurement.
{"formula": "NiCr2O4", "space_group": "I4_1/amd", "property": "Bader charges", "method": {"name": "r²SCAN+U (U = 2.4 eV on Ni and 1 eV on Cr), with Bader's analysis of the density", "program": "our DFT code", "known_error": "In our tests on over 100 crystals, our DFT code's and VASP's mean charges of an element differed by 0.01 e in the median, and by about 0.3 e at most, in perchlorates, where our DFT code's match a calculation with all the electrons."}, "notes": ["A Bader charge is not an oxidation state: in a salt it's usually smaller, and in an alloy it also counts how the atoms share the space.", "Our own script averages the atoms' charges, and gives any maximum of the density on a bond between two like atoms of a non-metal or metalloid to those atoms.", "The remaining notes are on the crystal's structure and ground state.", "In our tests on oxides, the gap in r²SCAN with a U missed measured ones by 0.5 eV on average, and was about as often too wide as too narrow.", "r²SCAN+U can choose the wrong magnetic order, or give one to a crystal that really has none."], "caution": "The crystal's structure or ground state is in some doubt; see the notes after the results.", "values": {"mean_charges_e": {"Ni": 1.33, "Cr": 1.85, "O": -1.26}, "mean_basin_volumes_Å3": {"Ni": 10.9, "Cr": 7.6, "O": 11.5}}, "structure": {"origin_choice": 2, "cell": {"a": 5.96, "c": 8.137}, "sites": [["Ni", "4a", 0, 0.75, 0.125], ["Cr", "8d", 0, 0, 0.5], ["O", "16h", 0, 0.0276, 0.2561]], "relaxed_in": "r²SCAN+U (U = 2.4 eV on Ni and 1 eV on Cr)", "starting_structure": "a measured one from the Crystallography Open Database"}, "ground_state": {"method": "r²SCAN+U", "program": "our DFT code", "energy_above_hull_meV_per_atom": 23, "magnetic_order": "ferrimagnetic", "kind_of_order_is_decided_in_this_method": false}, "notes_on_the_results": {"notes": ["The remaining notes are on the crystal's structure and ground state.", "The magnetic order is undecided, since the states that were compared may fill their orbitals differently.", "In rougher runs, whose k-points may differ, another magnetic order has nearly the lowest one's energy, and a gap in r²SCAN+U that is about 0.4 eV wider.", "In its magnetic order, a distortion strains the crystal by up to 1.9% and shifts atoms by up to 0.07 Å, which is averaged out in the structure that is given."]}, "run_times": {"this_property": ["Our DFT code, r²SCAN+U single point with Bader charges (14 atoms, 288 k-points, spin-polarised): 40 s on 16 vCPUs (AMD EPYC)."]}}